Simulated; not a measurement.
{"formula": "Ba4SrHf5O15", "space_group": "R-3m", "property": "refractive index and optical absorption", "method": {"name": "r²SCAN by independent particles, moved to HSE06's gap, without excitons, local fields, phonons or spin–orbit coupling", "program": "dft", "known_error": "In our tests on 54 crystals with direct gaps over 1.2 eV, it missed the refractive index measured below the gap by 3% on average, while Abbe numbers were about a quarter too high, and absorption near the edge was often only half the measured."}, "notes": ["Coordinates of k are in the reciprocal axes of the conventional cell.", "The remaining notes are on the crystal's structure and ground state.", "The gap in r²SCAN is typically 20 to 30% too narrow, by our tests."], "caution": "Some of these results are doubtful; see the notes after them.", "structure": {"cell": {"a": 5.892, "c": 36.061}, "sites": [["Ba", "6c", 0, 0, 0.1999], ["Ba", "6c", 0, 0, 0.3996], ["Sr", "3a", 0, 0, 0], ["Hf", "3b", 0, 0, 0.5], ["Hf", "6c", 0, 0, 0.0995], ["Hf", "6c", 0, 0, 0.3003], ["O", "9e", 0.5, 0, 0], ["O", "18h", 0.1654, 0.8346, 0.9341], ["O", "18h", 0.1666, 0.8334, 0.1332]], "relaxed_in": "r²SCAN", "starting_structure": "a calculated one from the Materials Project"}, "values": {"refractive_index_at_long_wavelengths": 2.0, "electronic_permittivity": 4.01, "refractive_index_at_589_nm": 2.04, "birefringence_at_long_wavelengths": 0.001, "birefringence_at_589_nm": 0.001, "abbe_number": 42, "onset_of_direct_absorption_at_1_per_μm_eV": 5.4, "onset_above_band_gap_eV": 0.19, "onset_of_direct_absorption_at_10_per_μm_eV": 6.07, "direct_absorption_at_589_nm_per_μm": 0, "efficiency_of_an_ideal_solar_cell_0.5_μm_thick_by_direct_absorption_percent": 0.0}, "ground_state": {"method": "r²SCAN", "program": "dft", "energy_above_hull_meV_per_atom": 9, "magnetic_order": "none"}, "notes_on_the_results": {"notes": ["Every transition is moved up by 0.99 eV, which makes the least direct gap 5.29 eV, as in HSE06. The band gap in HSE06 is 5.21 eV, and without phonons nothing is absorbed between the two. The calculated cell is nearly 5 copies of a smaller one, whose bands it folds together, so the least direct gap here may be an indirect gap of that smaller cell.", "The transition across r²SCAN's least direct gap, at a point near k = (0, 0.05, 0.29) in this cell's folded zone, is forbidden or nearly so: its Kane energy 2|p|²/m is under 0.01 eV. The first transition at that point whose mean Kane energy is 1 eV or more lies 0.12 eV higher.", "Up to 12 eV, the mean ε₂, smoothed by 0.1 eV, has peaks of 8.3 at 8.2 eV and 3.9 at 9.7 eV.", "Spin–orbit coupling, which is left out, narrows the band gap by 0.08 eV, and may move the onsets by as much.", "The onsets share the error of HSE06's gap. In our tests on crystals other than halides to which it gave 4 to 6 eV, HSE06 missed 14 measured band gaps by 0.4 eV on average, nearly always too narrow, and 28 edges of absorption by as much, either way."]}, "run_times": {"this_property": ["HSE06 single point with band energies (25 atoms, 16 k-points, bands at 3 k-points): 27 s on 16 vCPUs (AMD EPYC).", "r²SCAN single point with independent-particle optics, 2 runs (25 atoms, 50 k-points): 35 s (1 k-point for the optics, 94 empty bands) and 18 min (127 empty bands, k·p interpolation between the k-points) on 4 vCPUs (AMD EPYC).", "Together these used 80 vCPU-minutes."]}}